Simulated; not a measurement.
{"formula": "C4H6N8O8", "space_group": "P2_1", "property": "refractive index and optical absorption", "method": {"name": "r²SCAN+rVV10 by independent particles, moved to HSE06's gap, without excitons, local fields, phonons or spin–orbit coupling", "program": "dft", "known_error": "In our tests on three crystals of molecules or rare-gas atoms the refractive index was 6 to 9% too high, partly because their relaxed cells are denser than the measured ones."}, "notes": ["Local fields, which are strong in a molecule or a molecular ion, would lower the index most along its bonds, and can halve the birefringence, though they hardly changed a carbonate's.", "The onsets rest on HSE06's gap, which is too narrow in such crystals, and leave out excitons, which lower a real edge and so take back much of that error, or reverse it. In our two tests, that gap lay 0.3 and 0.4 eV above the measured edge of absorption.", "Coordinates of k are in the reciprocal axes of the conventional cell.", "The remaining notes are on the crystal's structure and ground state.", "In a crystal of molecules, the gap in r²SCAN+rVV10 was typically 35 to 45% narrower than by G₀W₀ in our tests."], "values": {"refractive_index_at_long_wavelengths": 1.72, "electronic_permittivity": 2.97, "refractive_index_at_589_nm": 1.75, "refractive_index_at_589_nm_by_polarisation": {"nearly perpendicular to the ab plane": 1.69, "along b": 1.74, "at 6° from a": 1.83}, "birefringence_at_long_wavelengths": 0.137, "birefringence_at_589_nm": 0.147, "abbe_number": 34, "onset_of_direct_absorption_at_1_per_μm_eV": 5.37, "onset_above_band_gap_eV": 0.06, "onset_of_direct_absorption_at_10_per_μm_eV": 5.48, "direct_absorption_at_589_nm_per_μm": 0, "efficiency_of_an_ideal_solar_cell_0.5_μm_thick_by_direct_absorption_percent": 0.0}, "structure": {"cell": {"a": 8.512, "b": 6.987, "c": 8.381, "beta": 103.17}, "sites": [["C", "2a", 0.0286, 0, 0.2761], ["C", "2a", 0.1724, 0.2393, 0.7752], ["C", "2a", 0.2488, 0.421, 0.8664], ["C", "2a", 0.3815, 0.3391, 0.6444], ["H", "2a", 0.0569, 0.0931, 0.3833], ["H", "2a", 0.1308, 0.9942, 0.2181], ["H", "2a", 0.1589, 0.1217, 0.856], ["H", "2a", 0.2984, 0.4008, 0.9969], ["H", "2a", 0.3313, 0.4087, 0.5278], ["H", "2a", 0.5042, 0.2913, 0.6498], ["O", "2a", 0.0261, 0.2708, 0.0633], ["O", "2a", 0.0631, 0.5138, 0.3818], ["O", "2a", 0.2087, 0.6871, 0.086], ["O", "2a", 0.2349, 0.7509, 0.4387], ["O", "2a", 0.2842, 0.8847, 0.7734], ["O", "2a", 0.3802, 0.072, 0.2111], ["O", "2a", 0.4788, 0.9761, 0.6631], ["O", "2a", 0.4933, 0.1339, 0.0079], ["N", "2a", 0.0179, 0.3091, 0.6821], ["N", "2a", 0.1015, 0.6832, 0.3817], ["N", "2a", 0.1001, 0.6775, 0.9631], ["N", "2a", 0.1179, 0.5583, 0.8403], ["N", "2a", 0.2783, 0.1807, 0.6702], ["N", "2a", 0.3547, 0.0013, 0.7078], ["N", "2a", 0.3743, 0.4671, 0.781], ["N", "2a", 0.4907, 0.0612, 0.1406]], "relaxed_in": "r²SCAN+rVV10", "starting_structure": "a measured one from the Crystallography Open Database"}, "ground_state": {"method": "r²SCAN+rVV10", "program": "dft", "energy_above_hull_meV_per_atom": 721, "magnetic_order": "none"}, "notes_on_the_results": {"notes": ["Every transition is moved up by 1.27 eV, which makes the least direct gap 5.32 eV, as in HSE06. That is also its band gap, to within 0.02 eV.", "The transition across r²SCAN+rVV10's least direct gap, at the zone-boundary point k = (0.5, 0, 0), is weak: its Kane energy 2|p|²/m is 0.02 eV, as a mean over polarisations. The first transition at that point whose mean Kane energy is 1 eV or more lies 1.14 eV higher.", "Some polarisation reaches 1 per μm at 5.33 eV, and at 5.42 eV all of them do, a spread of 0.09 eV. The first polarisation lies along b and the last at 5° from c, 90° apart.", "Up to 12 eV, the mean ε₂, smoothed by 0.1 eV, has peaks of 5.1 at 6.9 eV and 1.8 at 10.5 eV.", "The remaining notes are on the crystal's structure and ground state.", "Its volume ends 8% smaller and its cell's c ends 7% shorter than in the measured structure from which it began. The calculation leaves out thermal and zero-point expansion."]}, "run_times": {"this_property": ["HSE06 single point with band energies (52 atoms, 18 k-points, bands at 7 k-points): 31 s on 16 vCPUs (AMD EPYC).", "r²SCAN+rVV10 single point with independent-particle optics (52 atoms, 36 k-points, 18-point k-mesh for the optics, 231 bands, k·p interpolation between the k-points): 24 s on 16 vCPUs (AMD EPYC).", "r²SCAN+rVV10 single point with independent-particle optics (52 atoms, 36 k-points, 1 k-point for the optics, 77 empty bands): 45 s on 16 vCPUs (Intel Xeon).", "Together these used 27 vCPU-minutes."]}}